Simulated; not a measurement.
{"formula": "MgCdZn2Te4", "space_group": "I-42m", "property": "surface energy and band edges", "of": {"face": "(0 0 1)", "termination": "half a plane of Zn, with 2 Te at 1.47 Å beneath it as cut"}, "method": {"name": "r²SCAN+rVV10 on a slab, with HSE06 for the band edges that are marked so", "program": "dft", "known_error": "In our tests on ten faces, ionisation energies were on average 0.4 eV off in HSE06 and 0.8 in r²SCAN, and up to 1.1 and 1.7 too low (MgO), and seven faces' affinities 0.3 and 0.4 eV off on average, and up to 0.9 and 1.2; the surface energy is untested."}, "notes": ["The cut leaves half of one plane on each side, and a face that ends in a whole plane can have very different values.", "The cut breaks 10.2 Zn–Te (2.65 Å) bonds per nm², for the two new faces together.", "The slab is bare and stoichiometric. A learned potential (PET-OMat) chose its cut and starting positions, from which r²SCAN+rVV10 relaxed it, with its middle held. A reconstruction may have been missed.", "The remaining notes are on the crystal's structure and ground state.", "The gap in r²SCAN+rVV10 is typically 20 to 30% too narrow, by our tests.", "With spin–orbit coupling a gap in r²SCAN+rVV10 is usually too narrow, so it needn't be nearer the real one than the gap without."], "caution": "Some of these results are doubtful; see the notes after them.", "values": {"surface_energy_J_per_m2": 0.48, "ionisation_energy_eV": 5.47, "electron_affinity_eV": 3.65, "ionisation_energy_hse06_eV": 5.69, "electron_affinity_hse06_eV": 3.45, "gap_at_face_eV": 1.82, "tensile_surface_stress_averaged_over_directions_N_per_m": -0.1, "outer_atoms_move_out_from_slab_middle_A": {"Zn": -1.39}}, "structure": {"cell": {"a": 6.249, "c": 12.684}, "sites": [["Mg", "2a", 0, 0, 0], ["Cd", "2b", 0, 0, 0.5], ["Zn", "4d", 0, 0.5, 0.25], ["Te", "8i", 0.2469, 0.2469, 0.134]], "relaxed_in": "r²SCAN+rVV10", "starting_structure": "a calculated one from the Alexandria database", "slab": {"atoms": 24, "thickness_A": 19.0, "surface_cell": {"a": 6.25, "b": 6.25, "gamma": 90.0}}}, "ground_state": {"method": "r²SCAN+rVV10", "program": "dft", "energy_above_hull_meV_per_atom": 17, "magnetic_order": "none"}, "notes_on_the_results": {"notes": ["Relaxing moves Zn atoms by up to 1.4 Å, so the values are of a face that has rearranged, and may no longer end as it was cut.", "The values leave out spin–orbit coupling, which takes the crystal's gap from 1.82 to 1.55 eV, and can move both band edges."]}, "run_times": {"this_property": ["The learned potential PET-OMat, first guess at the structure, which DFT may not use (8 atoms): 8 s on 4 vCPUs (Intel Xeon).", "The learned potential PET-OMat, screening and relaxations of candidate slabs, 3 runs (at most 128 atoms): from 36 s (1 face) to 5.5 min (13 faces) on 16 vCPUs (AMD EPYC), summing to 6.7 min.", "r²SCAN+rVV10 single point, 5 runs (cell with vacuum): from 18 s (24 atoms, 9 k-points) to 83 s (64 atoms, 8 k-points) on 16 vCPUs (AMD EPYC), summing to 3.0 min.", "r²SCAN+rVV10 single point, 8 runs: from 11 s (8 atoms, 4×4×4 k-mesh) to 1.8 min (40 atoms, 8 k-points, cell with vacuum) on 4 vCPUs, summing to 4.7 min.", "r²SCAN+rVV10 relaxation in a fixed cell, 5 runs (cell with vacuum): from 13 s (16 atoms, 9 k-points, 5 steps) to 71 s (64 atoms, 3 k-points, 5 steps) on 16 vCPUs (AMD EPYC), summing to 3.2 min.", "r²SCAN+rVV10 relaxation in a fixed cell (40 atoms, 3 k-points, cell with vacuum, 4 steps): 2.0 min on 4 vCPUs (AMD EPYC).", "r²SCAN+rVV10 single point with band energies, 3 runs (cell with vacuum): from 31 s (24 atoms, 16 k-points, bands at 16 k-points) to 2.9 min (64 atoms, 8 k-points, bands at 14 k-points) on 16 vCPUs (AMD EPYC), summing to 4.5 min.", "r²SCAN+rVV10 single point with band energies, 2 runs (8 atoms, bands at 1 k-point): 9 s (32 k-points) and 10 s (75 k-points) on 4 vCPUs (AMD EPYC).", "HSE06 single point with band energies (8 atoms, 75 k-points, bands at 3 k-points): 30 s on 16 vCPUs (AMD EPYC).", "HSE06 single point, 2 runs (4 k-points, cell with vacuum): 2.7 min (16 atoms) and 6.1 min (24 atoms) on 16 vCPUs (AMD EPYC).", "HSE06 single point (40 atoms, 2 k-points, cell with vacuum): 8.8 min on 32 vCPUs (AMD EPYC).", "Together these used 12 vCPU-hours.", "These runs were for 3 cuts of its faces together."]}}